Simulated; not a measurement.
{"formula": "La2Rh2Ag", "space_group": "P4/mbm", "property": "relaxed structure and formation energy", "method": {"name": "r²SCAN", "program": "dft", "known_error": "On alloys and other crystals with few anions or none in our tests, it missed measured formation enthalpies by 0.05 eV per atom and volumes by 1.5% on average. Its competing phases and elements may have used any of our builds. Put on one zero, their energies agreed within 0.13 meV per atom in nine of ten, but about one magnetic run in fifty ended in another state."}, "notes": ["A learned potential took the relaxation's first steps, and DFT finished it. No distortion of lower symmetry was looked for, except any that an order of spins or orbitals brings, so the crystal may be unstable against one.", "The hull is built from a list of measured and predicted phases of these elements, in the same method. Most of those were relaxed by a learned potential and then loosely by DFT, which in a few left the potential's cell as it was.", "In our tests the cohesive energies of 22 transition metals missed by 0.4 eV per atom on average, and a compound carries its elements' errors in proportion.", "The states at the Fermi level are averaged over about 0.1 eV.", "The formation energy is relative to double hcp La, fcc Rh and fcc Ag.", "Our list of phases has no other structure of this formula, so none was compared."], "structure": {"cell": {"a": 7.646, "c": 3.872}, "sites": [["La", "4g", 0.171, 0.671, 0], ["Rh", "4h", 0.3647, 0.8647, 0.5], ["Ag", "2b", 0, 0, 0.5]], "relaxed_in": "r²SCAN", "before_relaxation": {"source": "a calculated one, made by putting other elements into a structure from the Materials Project or the Crystallography Open Database and relaxing it with the learned potential PET-OMat", "space_group": "P4/mbm", "cell": {"a": 7.708, "c": 3.878}, "sites": [["La", "4g", 0.1697, 0.6697, 0], ["Rh", "4h", 0.366, 0.866, 0.5], ["Ag", "2b", 0, 0, 0.5]]}}, "values": {"formation_energy_eV_per_atom": -0.602, "energy_above_hull_meV_per_atom": 54, "cohesive_energy_eV_per_atom": 4.92, "band_gap_eV": 0.0, "states_at_fermi_level_per_eV_per_atom": 0.6, "unenhanced_sommerfeld_coefficient_mJ_per_K2_per_mol_of_atoms": 1.42, "density_g_per_cm3": 8.68, "volume_Å3_per_atom": 22.63, "magnetic_order": "none", "dimensions_of_bonding": 3, "is_polar": false, "nearest_neighbours_Å": {"La–Rh": 2.85, "Rh–Ag": 2.97}, "neighbours": {"La": "6 Rh (2 at 2.85 and 4 at 3.05 Å), 4 Ag at 3.43 Å and 1 La at 3.70 Å", "Rh": "6 La (2 at 2.85 and 4 at 3.05 Å), 1 Rh at 2.93 Å and 2 Ag at 2.97 Å", "Ag": "4 Rh at 2.97 Å and 8 La at 3.43 Å"}, "shortest_distances_of_other_pairs_Å": {"Ag–Ag": 3.87}, "lowest_mixture_of_other_formulas": [{"formula": "LaRh", "space_group": "P6_3/mmc", "share_of_atoms": 0.58, "formation_energy_eV_per_atom": -0.812, "structure_is_from": "Alexandria"}, {"formula": "La14Ag51", "space_group": "P-6", "share_of_atoms": 0.255, "formation_energy_eV_per_atom": -0.253, "structure_is_from": "the Materials Project"}, {"formula": "LaRh2", "space_group": "Fd-3m", "share_of_atoms": 0.165, "formation_energy_eV_per_atom": -0.731, "structure_is_from": "the Materials Project"}], "energy_above_that_mixture_meV_per_atom": 54}, "notes_on_the_results": {"notes": ["No lower state came from starting with parallel or opposed spins."]}, "run_times": {"relaxation_and_ground_state": ["The learned potential PET-MAD, first guess at the structure, which DFT may not use (10 atoms): 9 s on 4 vCPUs (AMD EPYC).", "r²SCAN single point, 9 runs (10 atoms): from 9 s to 48 s (both of those: 160 k-points, spin-polarised, light settings) on 4 vCPUs (AMD EPYC), summing to 3.3 min.", "r²SCAN single point, 3 runs (20 atoms, 96 k-points, spin-polarised, light settings): 15 to 19 s each on 16 vCPUs (AMD EPYC), summing to 50 s.", "r²SCAN relaxation (10 atoms, 180 k-points, 5 steps): 11 s on 16 vCPUs (AMD EPYC).", "r²SCAN single point with band energies (10 atoms, 192 k-points, bands at 119 k-points): 14 s on 16 vCPUs (AMD EPYC).", "Together these used 34 vCPU-minutes."]}}